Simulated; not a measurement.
{"film": "amorphous In–Ga–Zn oxide (In:Ga:Zn = 3:1:2)", "defect": "one added H", "method": "Plane-wave PAW DFT in VASP 6.6.1, with the potentials In_d, Ga_d_GW, Zn, O and H, at 450 eV, in a periodic amorphous cell of about 72 metal atoms, made self-consistent at the one k-point (¼, ¼, ¼). Each run begins with a rough one in PBEsol, which in a charged cell gives a BRMIX warning, as it starts from neutral atoms. Every run is a single point at a structure that r²SCAN relaxed in our DFT code, in a cell that a learned potential had quenched. A defect's structure is a minimum from a search about one site. It needn't be the lowest there, nor its charge the stable one. The cell has one defect for about 100 O, and a uniform background cancels any charge. Its O are matched to the perfect film's by the least movement, which also names any vacant site, and a distance from the defect is from the nearest of that site and its H. r²SCAN and LAK are meta-GGAs, and HSE06 is a screened hybrid. A quadrupole coupling, as NMR sees it, is C_Q = eQV_zz/h, where V_zz is the largest principal value in size of the electric field gradient at the nucleus, with the atoms at rest and no spin. η is that tensor's asymmetry, from 0 to 1, and near 1 the sign of C_Q means little. Q is 2.85783 for ²H, −25.58 for ¹⁷O, 772 for ¹¹⁵In, 107 for ⁷¹Ga and 122 for ⁶⁷Zn, in mb (Pyykkö, Mol. Phys. 116, 1328, 2018), the last good to 8%. The cores are frozen, so their polarisation is left out. The atoms described are any H, any hydroxyl's O, the nearest metal to any H on metal and, where electrons are trapped, the nearby metal or pair of metals whose spheres gain most s electrons in r²SCAN. Beside an H, those must also match the metals that hold the electrons in our DFT code. If that leaves no O or no metal, the most changed one is added, which is that within 4 Å whose 1s level the defect moves most, up or down. In, Ga and Zn count as bonded to O within 2.65, 2.35 and 2.5 Å, and to H within 2.45, 2.2 and 2.25, and H to O within 1.3.", "film's_making": "The film is modelled by 7 cubic, periodic and stoichiometric cells of 168 atoms, with no surface and no hydrogen of their own. A learned potential cooled each from a melt, at 10 K/ps from 1,900 to 700 K, at no pressure. 1 more of this film's cells was dropped for beginning to crystallise. r²SCAN relaxed the cells to zero pressure, though a cube keeps a shear stress of about 1 GPa, and aged them: it put a vacancy (neutral, and +2) or a proton at each O, or a hydride beside each metal atom, relaxed, undid that and relaxed again, and kept any form that was over 0.04 eV lower with no O–O or metal–metal bond. A wider search can still find lower ones. A sputtered or ALD film isn't made so, and its structure may differ.", "known_errors": "Against PySCF's r²SCAN with all electrons in 11 small molecules, the gradients at In, Ga and Zn were on average 10 to 12% too small with the usual potentials, and 2 to 4% with semicore ones, which free the next s and p shells. With either they were about 4% too small at O, and 3% too large at H. In four cells of amorphous InGaZnO₄, semicore potentials raised In's by 10%, Ga's by 9% and Zn's by 4%. No value here is corrected for that. In five defects' cells with the usual potentials, a cutoff of 600 eV or four k-points moved an element's in r²SCAN by under 1% on average. No larger cell was tried, and no second code has repeated a film.", "lab_check": "Against seven measured couplings of Zn, Ga and O in crystalline oxides and hydroxides, r²SCAN's median miss was 20%, which misses our bar of 15%, LAK's 20% and HSE06's 18%. r²SCAN's were 20 to 26% too small at three Ga, 43% at the one Zn, and up to 17% too large at three O. With semicore potentials, which we tried afterwards, its median miss was 18%. We found none at In or H, or in a film.", "series": "Quadrupole couplings: added H atoms in amorphous In–Ga–Zn oxide (In:Ga:Zn = 3:1:2)", "cell": {"name": "cell 3, site 82", "atoms_with_no_defect": "In36 Ga12 Zn24 O96", "side_Å": 13.04, "film's_density_g/cm³": 6.19}, "charge": "−1", "hydrogen_is": "H on metal", "atoms_within_4_Å_of_the_defect_or_described_below,_by_their_numbers_in_this_cell,_xyz_in_Å": "H 168: 0.00 0.00 0.00; Ga 43: -0.37 1.20 -1.12; In 19: -0.28 -0.77 1.72; Zn 68: 1.57 -1.13 -0.96; O 115: 0.53 0.06 -2.35; O 84: -2.19 0.69 -0.82; O 134: 0.93 -2.21 0.62; O 159: 1.26 0.66 2.05; O 133: 0.63 2.59 -0.32; O 120: -1.94 -2.19 0.56; Ga 38: 1.40 2.34 1.36; O 82: -2.04 -0.01 2.46; O 130: 3.27 -0.38 -0.65; In 23: -0.41 -3.34 -0.56; O 75: -1.88 2.73 1.08; In 1: -3.05 -1.33 -1.09; O 107: 1.01 -2.65 -2.13; In 18: -3.23 1.15 1.19; O 89: -1.04 2.62 -2.30; O 86: 0.63 -1.68 3.39; O 74: -1.74 -2.72 -2.09; In 2: -0.35 -1.63 -3.49", "about_this_form": ["This form is a minimum in r²SCAN, but not in HSE06. Relaxing it in HSE06 in our DFT code led to another structure, with a move of 0.8 Å and a formation energy about 0.1 eV lower. All values here, HSE06's included, are at r²SCAN's structure.", "This form came from a search for H on metal, which usually isn't the lowest at this charge: in r²SCAN a hydroxyl beside a metal–metal bond is often lower."], "nuclei": [{"nucleus": "²H of atom 168", "is": "an H on metal", "neighbours_(and_how_many_O_each_metal_has)": "Ga at 1.68 Å (4 O), In at 1.90 Å (5 O), Zn at 2.16 Å (4 O); nearest O at 2.41 and 2.44 Å", "C_Q_MHz": {"r²SCAN": 0.077, "LAK": 0.079, "HSE06": 0.079}, "η": {"r²SCAN": 0.27, "LAK": 0.27, "HSE06": 0.28}}, {"nucleus": "¹⁷O of atom 159", "is": "the most changed O within 4 Å", "neighbours_(and_how_many_O_each_metal_has)": "Ga at 1.82 Å (4 O), In at 2.13 Å (5 O), In at 2.17 Å (6 O)", "from_the_defect_Å": 2.49, "in_the_perfect_film": "Ga at 1.82 Å (4 O), In at 2.10 Å (5 O), In at 2.13 Å (6 O)", "moved_from_there_Å": 0.5, "in_the_perfect_film_in_r²SCAN": {"C_Q_MHz": 4.68, "η": 0.48}, "C_Q_MHz": {"r²SCAN": -4.2, "LAK": -3.92, "HSE06": 4.43}, "η": {"r²SCAN": 0.98, "LAK": 0.9, "HSE06": 0.98}}, {"nucleus": "⁷¹Ga of atom 43", "is": "the nearest metal to an H on metal", "neighbours": "O at 1.89, 1.90, 1.91 and 1.96 Å; H at 1.68 Å; nearest metal Zn at 3.04 Å", "from_the_defect_Å": 1.68, "in_the_perfect_film": "O at 1.84, 1.85, 1.87 and 1.88 Å; nearest metal In at 3.17 Å", "moved_from_there_Å": 0.06, "in_the_perfect_film_in_r²SCAN": {"C_Q_MHz": 14.3, "η": 0.81}, "C_Q_MHz": {"r²SCAN": 7.9, "LAK": 7.8, "HSE06": 8.0}, "η": {"r²SCAN": 0.66, "LAK": 0.67, "HSE06": 0.66}}], "other_atoms_within_4_Å": {"columns": "the atom (and its neighbours), its distance from the defect in Å, C_Q in MHz in the perfect film in r²SCAN, the same here in r²SCAN, LAK and HSE06, and η here in r²SCAN", "rows": ["In 19 (5 O and 1 H, was 6 O) 1.90 -177 156 157 164 0.74", "Zn 68 (4 O and 1 H, was 4 O) 2.16 -26.3 24.0 24.4 24.2 0.87", "O 115 (InGaZn2) 2.41 -2.77 -2.29 2.19 -2.45 0.97", "O 84 (In3Ga) 2.44 -3.05 -1.70 -1.62 -1.81 0.32", "O 134 (In3Zn) 2.47 -1.59 -1.31 -1.18 -1.43 0.44", "O 133 (In2Ga2) 2.69 3.72 -3.31 -3.11 -3.46 0.76", "O 120 (In3Ga) 2.98 2.19 2.84 2.71 2.91 0.44", "Ga 38 (4 O) 3.05 -14.3 17.7 17.8 18.5 0.73", "O 82 (In3) 3.19 4.84 5.66 5.13 5.99 0.26", "O 130 (In2Zn) 3.36 4.04 4.33 3.99 4.55 0.64", "In 23 (5 O) 3.41 -190 187 185 198 0.96", "O 75 (In2Ga) 3.49 5.10 4.85 4.51 5.09 0.15", "In 1 (6 O) 3.50 -161 -169 -168 -179 0.78", "O 107 (In2Zn2) 3.55 0.77 -1.06 -0.99 -1.09 0.59", "In 18 (6 O) 3.63 209 163 162 170 0.56", "O 89 (In3GaZn, was In2Ga) 3.64 1.93 1.79 -1.69 1.93 0.99", "O 86 (In3Zn) 3.83 1.18 2.01 1.85 2.10 0.86", "O 74 (In3Ga) 3.84 -2.26 -2.32 -2.29 -2.31 0.70", "In 2 (6 O) 3.87 168 179 176 189 0.15"]}, "run_times": ["r²SCAN ground state, with core levels and field gradients, in VASP, 2 runs (168 to 169 atoms): 455 to 530 s each on 16 vCPUs (AMD EPYC, Intel Xeon).", "LAK ground state, with core levels and field gradients, in VASP (169 atoms): 852 s on 16 vCPUs (AMD EPYC).", "HSE06 ground state, with core levels and field gradients, in VASP (169 atoms): 2,704 s on 16 vCPUs (AMD EPYC)."]}